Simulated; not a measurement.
{"formula": "La2Pt2Te", "space_group": "P4/mbm", "property": "Bader charges", "method": {"name": "r²SCAN+rVV10, with Bader's analysis of the density", "program": "our DFT code", "known_error": "In our tests on over 100 crystals, our DFT code's and VASP's mean charges of an element differed by 0.01 e in the median, and by about 0.3 e at most, in perchlorates, where our DFT code's match a calculation with all the electrons."}, "notes": ["A Bader charge is not an oxidation state: in a salt it's usually smaller, and in an alloy it also counts how the atoms share the space.", "Our own script averages the atoms' charges, and gives any maximum of the density on a bond between two like atoms of a non-metal or metalloid to those atoms.", "Electrons between the atoms, as in an electride, count as an atom's unless the density has a maximum there.", "The values leave out spin–orbit coupling."], "structure": {"cell": {"a": 7.985, "c": 3.898}, "sites": [["La", "4g", 0.1776, 0.6776, 0], ["Pt", "4h", 0.3779, 0.8779, 0.5], ["Te", "2b", 0, 0, 0.5]], "relaxed_in": "r²SCAN+rVV10", "starting_structure": "a calculated one from the Alexandria database"}, "values": {"mean_charges_e": {"La": 1.6, "Pt": -1.24, "Te": -0.73}, "mean_basin_volumes_Å3": {"La": 20.8, "Pt": 25.5, "Te": 31.8}}, "ground_state": {"method": "r²SCAN+rVV10", "program": "our DFT code", "energy_above_hull_meV_per_atom": 88, "magnetic_order": "none"}, "run_times": {"this_property": ["Our DFT code, r²SCAN+rVV10 single point with Bader charges (10 atoms, 350 k-points): 35 s on 4 vCPUs (AMD EPYC)."]}}